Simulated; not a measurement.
{"formula": "Sr2LaNi9", "space_group": "R-3m", "property": "orbital make-up of the electronic states", "method": {"name": "r²SCAN, with Löwdin's projections of the states", "program": "our DFT code", "known_error": "In our tests on 61 crystals, our DFT code and VASP agreed within 0.05 eV on a centre and 1 point on a share nine times in ten, but another choice of orbitals often changes a share by 10 to 60% of itself, and typically moves a centre by 0.1 eV, or by 0.3 for an early metal's d and 0.7 for a metal's p."}, "notes": ["Our DFT code projects the states on free atoms' orbitals, made orthogonal by Löwdin's method, and our own script averages over energy, so counts and shares are approximate.", "A shell's centre is the mean energy of the middle 80% of its filled states, over all its element's atoms, and its marks are the means around their 10% and 90% points. Its count includes its share of the bonds, so a formally empty shell has one too.", "Energies are from the Fermi level, and states are counted down to −12 eV, or −17 for La 5d. A shell may have gaps between its marks, so its centre is a mean and needn't be a level. Weight in a distant band can pull a mark far out, and the centre too.", "Densities of states are of both spins, and are converged to about 5%, except beside narrow peaks and in dips. Those at the Fermi level are averaged over about 0.1 eV, so beside a steep edge they take in its tail.", "The rest of the states lies in shells that aren't named, such as most elements' outer s, or in no orbital, as between the atoms. Most metals' empty p shells aren't projected on, so their neighbours' counts and shares take in part of that weight.", "The empty d shell of Sr is projected on for the shares, and not for the counts.", "The d shells of Sr and La are wide enough to take in part of the neighbours' states, so their weight in the filled states and at the Fermi level can be too high.", "The f shell of La is empty in the free atom, so its count is mixed in from other states, and its weight in the filled states and at the Fermi level depends much on the projection."], "caution": "The crystal's structure or ground state is in some doubt; see the notes after the results.", "structure": {"cell": {"a": 5.061, "c": 24.792}, "sites": [["Sr", "6c", 0, 0, 0.1409], ["La", "3a", 0, 0, 0], ["Ni", "3b", 0, 0, 0.5], ["Ni", "6c", 0, 0, 0.3319], ["Ni", "18h", 0.1642, 0.8358, 0.4115]], "relaxed_in": "r²SCAN", "starting_structure": "a calculated one from the Alexandria database"}, "values": {"filled_shells": {"La 5d": {"electrons_per_atom": 2.5, "centre_eV": -2.93, "lower_mark_eV": -4.9, "upper_mark_eV": -0.9}, "La 4f": {"electrons_per_atom": 0.3, "centre_eV": -1.89, "lower_mark_eV": -3.3, "upper_mark_eV": -0.5}, "Ni 3d": {"electrons_per_atom": 8.9, "centre_eV": -1.74, "lower_mark_eV": -3.1, "upper_mark_eV": -0.6}}, "states_at_the_fermi_level_per_eV_per_atom": 0.61, "mean_states_per_eV_per_atom_in_ranges_from_the_fermi_level": {"−1.5 to 0 eV": 2.1, "−0.3 to 0 eV": 0.73, "0 to 0.3 eV": 0.64, "0 to 1.5 eV": 0.57}, "shares_at_the_fermi_level_percent": {"Ni 3d": 75, "Sr 4d": 6, "La 5d": 4, "La 4f": 1, "the rest": 15}, "states_at_the_fermi_level_per_eV_per_atom_of_its_element": {"Sr 4d": 0.21, "La 5d": 0.27, "La 4f": 0.043, "Ni 3d": 0.61}}, "ground_state": {"method": "r²SCAN", "program": "our DFT code", "energy_above_hull_meV_per_atom": 74, "magnetic_order": "ferromagnetic", "kind_of_order_is_decided_in_this_method": false}, "notes_on_the_results": {"notes": ["Within 1.5 eV of the Fermi level the density of states, per eV and atom and averaged over about 0.1 eV, is highest (3.33) at −1.15 eV. It stays above half of that from −2.68 to −0.48 eV, which reaches beyond those 1.5 eV. Within 1.5 eV of the Fermi level it is lowest (0.42) at +0.75 eV.", "The remaining notes are on the crystal's structure and ground state.", "The magnetic order is undecided, since the lowest states are too close to rank with confidence. DFT often gives a metal weak moments that the real one lacks, so this one's may not be real."]}, "run_times": {"this_property": ["Our DFT code, r²SCAN single point with density of states, 2 runs (12 atoms, 8×8×8 k-mesh, 15×15×15 k-mesh for the density of states, spin-polarised): 60 s each on 16 vCPUs (AMD EPYC).", "Of these, the runs added for the analysis of the shells (methods run: r²SCAN) used 16 vCPU-minutes.", "Of these, the runs added for the analysis of the Fermi level (methods run: r²SCAN) used 16 vCPU-minutes.", "A calculation may also rest on runs that weren't added for it."]}}